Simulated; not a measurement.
{"series": "Crystals of M2(C4H7O3)2(Me)4 (C4H7O3 is COC(=O)C(C)[O-]; Me is [CH3-])", "what_changes": "the metal M, or the crystal's form", "about": "These values are gathered from the members' own records, and the series may have further members that aren't given here. A pair of members is compared in the methods that have both. The methods disagree on it if two put it in opposite orders, each by more than any stated margin, and it's otherwise too close to tell if one is within that margin. Signs are counted likewise. A percentage is null where the mean size is within the margin. Agreement between methods doesn't show that they're right.", "quantities": [{"quantity": "the static energy of sublimation, in kJ/mol", "methods_and_checks": ["Plane-wave PAW DFT in VASP 6.6.1, at 520 eV, without spin–orbit coupling. rev-vdW-DF2 relaxed the crystal, with its cell and in its starting symmetry unless a mode at Γ proved clearly unstable, and the free molecule. r²SCAN-D4, r²SCAN+rVV10 and, in all but the dearest crystals, PBE0-D4 are single points on those structures. The compound is taken to stay this crystal and to evaporate whole: melting, other crystal forms, the loss of a ligand and decomposition weren't calculated, so a value doesn't show that it can be sublimed. In a check against measurements, rev-vdW-DF2 met our marks for enthalpies and temperatures, but missed our mark for changes between like compounds. They're mostly halides, carbonyls, cyclopentadienyls and β-diketonates, with no amide or alkoxide. Some vibrations, single points and gases' shapes were redone after its first scores. On 69 measured crystals the enthalpy's mean error was 13% in rev-vdW-DF2, 13% in r²SCAN-D4, 19% in r²SCAN+rVV10 and 11% in PBE0-D4, with biases of +8%, +3%, +17% and +3%. Part of that is the measurements', as two of one compound differ by 13% on average, in the 39 that have several. In rev-vdW-DF2 the change between 92 like pairs was off by 14 kJ/mol (81% of its mean size), with the right sign in 40 of the 53 changes of 10 kJ/mol or more. On 29, the kelvins at which a measured pressure is reached were off by 8%, 12%, 8% and 12%, in that order of methods, and the pressures by a mean 1.0, 1.6, 1.0 and 1.7 powers of ten. For the 16 metal-organics, hypothetical packings included, log10 of the calculated pressure over the measured one averaged +1.2, +1.9, +0.1 and +2.4, and 9 M(acac)3's entropies of sublimation were 12 to 20% too high, which r²SCAN+rVV10's high enthalpies offset. Hypothetical packings were off by 24% in 25 enthalpies and 15% in 6 temperatures, in rev-vdW-DF2. The worst temperature, ZrBr4's, was off by -44%."], "members": [{"member": "Al2(C4H7O3)2(Me)4 in P2_1/c, hypothetical, packed as its analogue in COD 1542282", "rev-vdW-DF2": 148.5, "r²SCAN-D4": 139.5, "r²SCAN+rVV10": 157.2, "PBE0-D4": 130.1}, {"member": "Ga2(C4H7O3)2(Me)4 in P2_1, COD 4065751", "rev-vdW-DF2": 118.8, "r²SCAN-D4": 114.3, "r²SCAN+rVV10": 127.1, "PBE0-D4": 110.9}, {"member": "Ga2(C4H7O3)2(Me)4 in P2_1/c, COD 1542282", "rev-vdW-DF2": 140.6, "r²SCAN-D4": 136.0, "r²SCAN+rVV10": 150.2, "PBE0-D4": 132.7}, {"member": "In2(C4H7O3)2(Me)4 in P1, COD 1542283", "note": "Free In2(C4H7O3)2(Me)4 has 2 modes under 15 cm⁻¹ in size. Unless it's only a group's turning, such a mode swings too far in the harmonic model, and each may overstate the pressure two to four times.", "rev-vdW-DF2": 121.9, "r²SCAN-D4": 115.0, "r²SCAN+rVV10": 132.2, "PBE0-D4": 108.4}, {"member": "In2(C4H7O3)2(Me)4 in P2_1/c, COD 1542284", "rev-vdW-DF2": 137.9, "r²SCAN-D4": 130.1, "r²SCAN+rVV10": 147.6, "PBE0-D4": 126.7}], "agreement": {"margin": 2.0, "all methods": {"on_each_member's_sign": {"agree": 5, "disagree": 0}, "on_each_pair's_order": {"agree": 8, "disagree": 2}}, "r²SCAN-D4 against rev-vdW-DF2": {"on_each_member's_sign": {"agree": 5, "disagree": 0}, "on_each_pair's_order": {"agree": 9, "disagree": 0, "too_close_to_tell": 1}, "mean_difference": -6.56, "mean_absolute_difference_as_percent_of_the_mean_size": 4.9, "mean_absolute_difference_in_changes_between_members_as_percent_of_their_mean_size": 15.6}, "r²SCAN+rVV10 against rev-vdW-DF2": {"on_each_member's_sign": {"agree": 5, "disagree": 0}, "on_each_pair's_order": {"agree": 10, "disagree": 0}, "mean_difference": 9.32, "mean_absolute_difference_as_percent_of_the_mean_size": 7.0, "mean_absolute_difference_in_changes_between_members_as_percent_of_their_mean_size": 6.4}, "PBE0-D4 against rev-vdW-DF2": {"on_each_member's_sign": {"agree": 5, "disagree": 0}, "on_each_pair's_order": {"agree": 8, "disagree": 2}, "mean_difference": -11.8, "mean_absolute_difference_as_percent_of_the_mean_size": 8.8, "mean_absolute_difference_in_changes_between_members_as_percent_of_their_mean_size": 34.1}}}, {"quantity": "the temperature at which the crystal's vapour pressure is 133 Pa, in K", "methods_and_checks": ["Plane-wave PAW DFT in VASP 6.6.1, at 520 eV, without spin–orbit coupling. rev-vdW-DF2 relaxed the crystal, with its cell and in its starting symmetry unless a mode at Γ proved clearly unstable, and the free molecule. r²SCAN-D4, r²SCAN+rVV10 and, in all but the dearest crystals, PBE0-D4 are single points on those structures. The compound is taken to stay this crystal and to evaporate whole: melting, other crystal forms, the loss of a ligand and decomposition weren't calculated, so a value doesn't show that it can be sublimed. Every method shares rev-vdW-DF2's harmonic vibrations. The crystal has no thermal expansion or disorder, which overstates the entropy of sublimation and the pressure. The gas is ideal, with one conformer and any mirror image. Above its melting point the real pressure is the liquid's, which is lower. In a check against measurements, rev-vdW-DF2 met our marks for enthalpies and temperatures, but missed our mark for changes between like compounds. They're mostly halides, carbonyls, cyclopentadienyls and β-diketonates, with no amide or alkoxide. Some vibrations, single points and gases' shapes were redone after its first scores. On 69 measured crystals the enthalpy's mean error was 13% in rev-vdW-DF2, 13% in r²SCAN-D4, 19% in r²SCAN+rVV10 and 11% in PBE0-D4, with biases of +8%, +3%, +17% and +3%. Part of that is the measurements', as two of one compound differ by 13% on average, in the 39 that have several. In rev-vdW-DF2 the change between 92 like pairs was off by 14 kJ/mol (81% of its mean size), with the right sign in 40 of the 53 changes of 10 kJ/mol or more. On 29, the kelvins at which a measured pressure is reached were off by 8%, 12%, 8% and 12%, in that order of methods, and the pressures by a mean 1.0, 1.6, 1.0 and 1.7 powers of ten. For the 16 metal-organics, hypothetical packings included, log10 of the calculated pressure over the measured one averaged +1.2, +1.9, +0.1 and +2.4, and 9 M(acac)3's entropies of sublimation were 12 to 20% too high, which r²SCAN+rVV10's high enthalpies offset. Hypothetical packings were off by 24% in 25 enthalpies and 15% in 6 temperatures, in rev-vdW-DF2. The worst temperature, ZrBr4's, was off by -44%."], "members": [{"member": "Al2(C4H7O3)2(Me)4 in P2_1/c, hypothetical, packed as its analogue in COD 1542282", "rev-vdW-DF2": 427.0, "r²SCAN-D4": 401.0, "r²SCAN+rVV10": 454.0, "PBE0-D4": 372.0}, {"member": "Ga2(C4H7O3)2(Me)4 in P2_1, COD 4065751", "rev-vdW-DF2": 364.0, "r²SCAN-D4": 350.0, "r²SCAN+rVV10": 391.0, "PBE0-D4": 339.0}, {"member": "Ga2(C4H7O3)2(Me)4 in P2_1/c, COD 1542282", "rev-vdW-DF2": 403.0, "r²SCAN-D4": 391.0, "r²SCAN+rVV10": 434.0, "PBE0-D4": 381.0}, {"member": "In2(C4H7O3)2(Me)4 in P1, COD 1542283", "note": "Free In2(C4H7O3)2(Me)4 has 2 modes under 15 cm⁻¹ in size. Unless it's only a group's turning, such a mode swings too far in the harmonic model, and each may overstate the pressure two to four times.", "rev-vdW-DF2": 342.0, "r²SCAN-D4": 321.0, "r²SCAN+rVV10": 372.0, "PBE0-D4": 302.0}, {"member": "In2(C4H7O3)2(Me)4 in P2_1/c, COD 1542284", "rev-vdW-DF2": 375.0, "r²SCAN-D4": 353.0, "r²SCAN+rVV10": 404.0, "PBE0-D4": 343.0}], "agreement": {"margin": 5.0, "all methods": {"on_each_member's_sign": {"agree": 5, "disagree": 0}, "on_each_pair's_order": {"agree": 8, "disagree": 1, "too_close_to_tell": 1}}, "r²SCAN-D4 against rev-vdW-DF2": {"on_each_member's_sign": {"agree": 5, "disagree": 0}, "on_each_pair's_order": {"agree": 9, "disagree": 0, "too_close_to_tell": 1}, "mean_difference": -19.0, "mean_absolute_difference_as_percent_of_the_mean_size": 5.0, "mean_absolute_difference_in_changes_between_members_as_percent_of_their_mean_size": 17.2}, "r²SCAN+rVV10 against rev-vdW-DF2": {"on_each_member's_sign": {"agree": 5, "disagree": 0}, "on_each_pair's_order": {"agree": 10, "disagree": 0}, "mean_difference": 28.8, "mean_absolute_difference_as_percent_of_the_mean_size": 7.5, "mean_absolute_difference_in_changes_between_members_as_percent_of_their_mean_size": 5.3}, "PBE0-D4 against rev-vdW-DF2": {"on_each_member's_sign": {"agree": 5, "disagree": 0}, "on_each_pair's_order": {"agree": 8, "disagree": 1, "too_close_to_tell": 1}, "mean_difference": -34.8, "mean_absolute_difference_as_percent_of_the_mean_size": 9.1, "mean_absolute_difference_in_changes_between_members_as_percent_of_their_mean_size": 38.8}}}]}